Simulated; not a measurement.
{"formula": "C8H14N4S", "space_group": "P-1", "property": "refractive index and optical absorption", "method": {"name": "r²SCAN+rVV10 by independent particles, moved to HSE06's gap, without excitons, local fields, phonons or spin–orbit coupling", "program": "dft", "known_error": "In our tests on three crystals of molecules or rare-gas atoms the refractive index was 6 to 9% too high, partly because their relaxed cells are denser than the measured ones."}, "notes": ["Local fields, which are strong in a molecule or a molecular ion, would lower the index most along its bonds, and can halve the birefringence.", "The onsets rest on HSE06's gap, which is too narrow in such crystals, and leave out excitons, which lower a real edge and so take back much of that error, or reverse it. In our two tests, that gap lay 0.3 and 0.4 eV above the measured edge of absorption.", "Coordinates of k are in the reciprocal axes of the conventional cell.", "The remaining notes are on the crystal's structure and ground state.", "In a crystal of molecules, the gap in r²SCAN+rVV10 was typically 35 to 45% narrower than by G₀W₀ in our tests."], "structure": {"cell": {"a": 7.826, "b": 8.036, "c": 9.101, "alpha": 110.23, "beta": 102.81, "gamma": 106.92}, "sites": [["C", "2i", 0.0587, 0.261, 0.0534], ["C", "2i", 0.1048, 0.6941, 0.4568], ["C", "2i", 0.1157, 0.7908, 0.3443], ["C", "2i", 0.1958, 1.0063, 0.4219], ["C", "2i", 0.2637, 0.3576, 0.0839], ["C", "2i", 0.2579, 0.8544, 0.0729], ["C", "2i", 0.3956, 0.408, 0.2576], ["C", "2i", 0.3954, 0.5084, 0.7234], ["H", "2i", 0.0272, 0.7426, 0.5372], ["H", "2i", 0.0387, 0.5374, 0.3848], ["H", "2i", 0.1392, 0.0608, 0.3362], ["H", "2i", 0.1669, 0.0614, 0.5371], ["H", "2i", 0.2504, 0.7385, 0.5412], ["H", "2i", 0.3012, 0.2651, 0.987], ["H", "2i", 0.285, 0.4891, 0.0658], ["H", "2i", 0.3036, 0.943, 0.8878], ["H", "2i", 0.3514, 0.0624, 0.4569], ["H", "2i", 0.3012, 0.4609, 0.5956], ["H", "2i", 0.3649, 0.279, 0.2801], ["H", "2i", 0.3658, 0.5124, 0.3519], ["H", "2i", 0.3602, 0.6156, 0.8091], ["H", "2i", 0.3643, 0.3841, 0.7523], ["N", "2i", 0.0147, 0.8102, 0.8546], ["N", "2i", 0.0544, 0.6767, 0.1866], ["N", "2i", 0.0843, 0.768, 0.0834], ["N", "2i", 0.2081, 0.8798, 0.9339], ["S", "2i", 0.4765, 0.9054, 0.2002]], "relaxed_in": "r²SCAN+rVV10", "starting_structure": "a measured one from the Crystallography Open Database"}, "values": {"refractive_index_at_long_wavelengths": 1.73, "electronic_permittivity": 2.98, "refractive_index_at_589_nm": 1.76, "refractive_index_at_589_nm_by_polarisation": {"at 27° from b": 1.61, "at 41° from c": 1.79, "at 50° from c": 1.87}, "birefringence_at_long_wavelengths": 0.228, "birefringence_at_589_nm": 0.256, "abbe_number": 30, "onset_of_direct_absorption_at_1_per_μm_eV": 4.49, "onset_above_band_gap_eV": 0.01, "onset_of_direct_absorption_at_10_per_μm_eV": 4.64, "direct_absorption_at_589_nm_per_μm": 0, "efficiency_of_an_ideal_solar_cell_0.5_μm_thick_by_direct_absorption_percent": 0.0}, "ground_state": {"method": "r²SCAN+rVV10", "program": "dft", "energy_above_hull_meV_per_atom": 195, "magnetic_order": "none"}, "notes_on_the_results": {"notes": ["Every transition is moved up by 0.92 eV, which makes the least direct gap 4.49 eV, as in HSE06. That is also its band gap, to within 0.02 eV.", "The transition across r²SCAN+rVV10's least direct gap, at a point near k = (0.46, 0.1, −0.26), is weak: its Kane energy 2|p|²/m is 0.13 eV, as a mean over polarisations. The first transition at that point whose mean Kane energy is 1 eV or more lies 0.74 eV higher.", "Some polarisation reaches 1 per μm at 4.49 eV, and at 4.70 eV all of them do, a spread of 0.21 eV. The first polarisation lies at 12° from c and the last at 9° from b, 82° apart.", "Up to 11 eV, the mean ε₂, smoothed by 0.1 eV, has peaks of 0.82 at 4.7 eV, 3.0 at 5.3 eV, 1.3 at 6.2 eV and 2.7 at 7.2 eV.", "The remaining notes are on the crystal's structure and ground state.", "Its volume ends 10% smaller than in the measured structure from which it began. The calculation leaves out thermal and zero-point expansion."]}, "run_times": {"this_property": ["HSE06 single point with band energies (54 atoms, 12 k-points, bands at 6 k-points): 23 s on 16 vCPUs (AMD EPYC).", "r²SCAN+rVV10 single point with independent-particle optics (54 atoms, 36 k-points, 194 bands, k·p interpolation between the k-points): 27 s on 16 vCPUs (AMD EPYC).", "r²SCAN+rVV10 single point with independent-particle optics (54 atoms, 36 k-points, 1 k-point for the optics, 79 empty bands): 15 s on 16 vCPUs (AMD EPYC).", "Together these used 17 vCPU-minutes."]}}